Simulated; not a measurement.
{"formula": "CuCoCrO4", "space_group": "P4_122", "property": "phonon spectrum", "method": {"name": "harmonic phonons by finite displacements in r²SCAN+U", "program": "The DFT code for the forces and phonopy 4.13 for the interpolation, with our own scripts for the force constants and sums", "known_error": "In our tests of r²SCAN on magnetic insulators, mostly with a U, the highest optical frequency at Γ, without any longitudinal shift, was typically 1% from the measured one and at worst 35% (17 crystals), and the entropy, which lacks the spins' part, up to 22% too low (4)."}, "notes": ["The force constants are from frozen waves at 6 distinct wavevectors, on a superlattice that is at least 11 Å across.", "Its magnetic state has less symmetry than its space group, as has any distortion that comes with it, which can split modes, and where it makes two kinds of one named point, the softer is listed.", "The sums over the modes are given whether or not the crystal survives to each temperature, and leave out anharmonicity, thermal expansion and the spins' part.", "The forces are those of its calculated ferrimagnetic order at 0 K.", "An instability between the calculated wavevectors could be missed, as could a weak one to a uniform strain.", "The Debye temperature is that of a Debye spectrum with the same mean frequency, and can lie far from the usual one, which rests on the sound waves.", "The dispersion's lines are in the reciprocal axes of the conventional cell, and run from Γ up to the wave that doubles the primitive cell. A point with * is interpolated, which is least sure for the lowest branches, and can make a real mode imaginary. The moments make some equivalent directions unlike. Each line is only one of those, and its indices don't say which. Without the LO–TO splitting, its longitudinal modes may be too low at ζ = 0, and any interpolated point is less sure.", "The remaining notes are on the crystal's structure and ground state.", "r²SCAN binds monovalent Cu in oxides too weakly against divalent Cu and the metal, by about 0.1 eV for each Cu atom in our test against measurement. So it makes Cu₂O unstable against CuO and Cu, though the real one is stable.", "r²SCAN+U can choose the wrong magnetic order, or give one to a crystal that really has none."], "caution": "Some of these results are doubtful; see the notes after them.", "structure": {"cell": {"a": 5.944, "c": 7.651}, "sites": [["Cu", "4c", 0.2475, 0.2475, 0.375], ["Co", "4a", 0, 0.2453, 0], ["Cr", "4b", 0.5, 0.2431, 0], ["O", "8d", 0.034, 0.2432, 0.751], ["O", "8d", 0.2447, 0.4589, 0.0054]], "relaxed_in": "r²SCAN+U (U = 2.3 eV on Co and 1 eV on Cr)", "starting_structure": "a calculated one from the Open Quantum Materials Database"}, "values": {"has_imaginary_modes": false, "highest_frequency_cm-1": 667, "optical_frequencies_at_gamma_cm-1": [73, 90, 90, 90, 145, 151, 152, 153, 180, 182, 189, 189, 203, 203, 210, 220, 220, 251, 251, 266, 268, 270, 283, 283, 284, 319, 337, 352, 368, 368, 385, 385, 447, 447, 451, 454, 461, 467, 469, 469, 471, 478, 478, 478, 479, 481, 481, 490, 506, 506, 507, 511, 511, 513, 517, 517, 529, 531, 535, 539, 539, 547, 552, 558, 561, 574, 574, 584, 584, 592, 600, 601, 601, 622, 622, 625, 628, 651, 653, 653, 667], "frequencies_at_zone_boundary_cm-1": {"M": [58, 63, 63, 64, 152, 154, 154, 155, 155, 159, 159, 170, 183, 188, 188, 191, 252, 254, 254, 255, 263, 270, 270, 272, 276, 276, 280, 286, 288, 291, 301, 301, 376, 378, 378, 389, 448, 459, 459, 466, 473, 476, 476, 482, 487, 490, 491, 493, 493, 496, 501, 501, 508, 508, 508, 514, 519, 520, 524, 524, 539, 539, 544, 552, 555, 563, 563, 567, 576, 577, 583, 583, 586, 586, 602, 607, 611, 617, 629, 629, 640, 640, 641, 645], "A": [61, 61, 73, 73, 152, 152, 157, 157, 162, 162, 178, 178, 186, 186, 195, 195, 231, 231, 242, 242, 261, 261, 262, 262, 270, 270, 280, 280, 318, 318, 331, 331, 371, 371, 374, 374, 444, 444, 464, 464, 471, 471, 483, 483, 486, 486, 488, 488, 500, 500, 500, 500, 504, 504, 514, 514, 520, 520, 534, 534, 545, 545, 550, 550, 560, 560, 560, 560, 573, 573, 574, 574, 596, 596, 598, 598, 616, 616, 627, 627, 642, 642, 648, 648], "R": [64, 64, 85, 85, 116, 116, 124, 124, 149, 149, 177, 177, 186, 186, 190, 190, 206, 206, 244, 244, 249, 249, 273, 273, 283, 283, 288, 288, 304, 304, 349, 349, 351, 351, 420, 420, 453, 453, 456, 456, 470, 470, 475, 475, 478, 478, 487, 487, 491, 491, 498, 498, 506, 506, 513, 513, 520, 520, 527, 527, 538, 538, 549, 549, 550, 550, 564, 564, 570, 570, 578, 578, 584, 584, 602, 602, 623, 623, 635, 635, 645, 645, 664, 664], "X": [72, 74, 76, 78, 110, 112, 131, 139, 160, 167, 174, 178, 180, 183, 184, 191, 209, 212, 218, 223, 227, 236, 258, 261, 264, 275, 321, 321, 332, 333, 339, 344, 345, 347, 411, 413, 451, 456, 463, 463, 463, 466, 477, 478, 481, 483, 488, 489, 490, 491, 495, 498, 502, 506, 508, 511, 521, 522, 526, 528, 539, 540, 544, 549, 552, 557, 557, 561, 567, 576, 576, 577, 583, 589, 611, 612, 616, 620, 624, 643, 645, 645, 655, 659], "Z": [78, 78, 83, 83, 86, 86, 95, 95, 142, 142, 185, 185, 186, 186, 199, 199, 200, 200, 223, 223, 224, 224, 237, 237, 308, 308, 320, 320, 336, 336, 341, 341, 367, 367, 417, 417, 454, 454, 456, 456, 464, 464, 471, 471, 478, 478, 482, 482, 484, 484, 497, 497, 507, 507, 511, 511, 515, 515, 523, 523, 540, 540, 540, 540, 545, 545, 567, 567, 567, 567, 583, 583, 600, 600, 605, 605, 619, 619, 637, 637, 641, 641, 666, 666]}, "dispersion_cm-1": {"(ζ, 0, 0)": {"ζ = 0": [0, 0, 0, 73, 90, 90, 90, 145, 151, 152, 153, 180, 182, 189, 189, 203, 203, 210, 220, 220, 251, 251, 266, 268, 270, 283, 283, 284, 319, 337, 352, 368, 368, 385, 385, 447, 447, 451, 454, 461, 467, 469, 469, 471, 478, 478, 478, 479, 481, 481, 490, 506, 506, 507, 511, 511, 513, 517, 517, 529, 531, 535, 539, 539, 547, 552, 558, 561, 574, 574, 584, 584, 592, 600, 601, 601, 622, 622, 625, 628, 651, 653, 653, 667], "ζ = 1/4*": [50, 55, 79, 83, 84, 85, 116, 151, 151, 163, 171, 173, 182, 183, 189, 202, 207, 210, 212, 221, 230, 245, 250, 251, 271, 303, 305, 310, 316, 333, 342, 360, 360, 364, 390, 445, 451, 451, 453, 464, 465, 468, 472, 472, 477, 480, 480, 482, 485, 488, 492, 496, 505, 510, 512, 515, 519, 521, 524, 532, 533, 537, 540, 541, 550, 553, 553, 562, 566, 579, 581, 587, 590, 594, 605, 610, 613, 622, 624, 635, 646, 649, 656, 665], "ζ = 1/2": [72, 74, 76, 78, 110, 112, 131, 139, 160, 167, 174, 178, 180, 183, 184, 191, 209, 212, 218, 223, 227, 236, 258, 261, 264, 275, 321, 321, 332, 333, 339, 344, 345, 347, 411, 413, 451, 456, 463, 463, 463, 466, 477, 478, 481, 483, 488, 489, 490, 491, 495, 498, 502, 506, 508, 511, 521, 522, 526, 528, 539, 540, 544, 549, 552, 557, 557, 561, 567, 576, 576, 577, 583, 589, 611, 612, 616, 620, 624, 643, 645, 645, 655, 659]}, "(ζ, ζ, 0)": {"ζ = 0": [0, 0, 0, 73, 90, 90, 90, 145, 151, 152, 153, 180, 182, 189, 189, 203, 203, 210, 220, 220, 251, 251, 266, 268, 270, 283, 283, 284, 319, 337, 352, 368, 368, 385, 385, 447, 447, 451, 454, 461, 467, 469, 469, 471, 478, 478, 478, 479, 481, 481, 490, 506, 506, 507, 511, 511, 513, 517, 517, 529, 531, 535, 539, 539, 547, 552, 558, 561, 574, 574, 584, 584, 592, 600, 601, 601, 622, 622, 625, 628, 651, 653, 653, 667], "ζ = 1/4*": [60, 61, 77, 78, 93, 105, 148, 157, 159, 169, 170, 177, 182, 189, 193, 198, 201, 209, 210, 217, 228, 242, 259, 264, 281, 285, 308, 314, 319, 324, 329, 340, 366, 371, 377, 431, 451, 455, 457, 460, 467, 473, 474, 479, 479, 480, 485, 485, 487, 488, 495, 497, 507, 508, 511, 512, 520, 524, 526, 530, 534, 539, 542, 546, 550, 554, 557, 562, 566, 571, 579, 589, 594, 596, 597, 608, 617, 620, 628, 629, 643, 649, 649, 661], "ζ = 1/2": [58, 63, 63, 64, 152, 154, 154, 155, 155, 159, 159, 170, 183, 188, 188, 191, 252, 254, 254, 255, 263, 270, 270, 272, 276, 276, 280, 286, 288, 291, 301, 301, 376, 378, 378, 389, 448, 459, 459, 466, 473, 476, 476, 482, 487, 490, 491, 493, 493, 496, 501, 501, 508, 508, 508, 514, 519, 520, 524, 524, 539, 539, 544, 552, 555, 563, 563, 567, 576, 577, 583, 583, 586, 586, 602, 607, 611, 617, 629, 629, 640, 640, 641, 645]}, "(0, 0, ζ)": {"ζ = 0": [0, 0, 0, 73, 90, 90, 90, 145, 151, 152, 153, 180, 182, 189, 189, 203, 203, 210, 220, 220, 251, 251, 266, 268, 270, 283, 283, 284, 319, 337, 352, 368, 368, 385, 385, 447, 447, 451, 454, 461, 467, 469, 469, 471, 478, 478, 478, 479, 481, 481, 490, 506, 506, 507, 511, 511, 513, 517, 517, 529, 531, 535, 539, 539, 547, 552, 558, 561, 574, 574, 584, 584, 592, 600, 601, 601, 622, 622, 625, 628, 651, 653, 653, 667], "ζ = 1/4*": [42, 43, 60, 83, 87, 96, 99, 117, 119, 179, 181, 182, 183, 186, 188, 198, 204, 207, 217, 219, 222, 239, 244, 259, 286, 303, 304, 310, 319, 333, 358, 359, 361, 376, 399, 438, 449, 450, 453, 459, 465, 465, 470, 474, 475, 480, 482, 482, 482, 487, 488, 504, 504, 509, 511, 512, 514, 516, 516, 529, 536, 538, 538, 540, 544, 555, 559, 562, 566, 575, 576, 590, 595, 601, 602, 606, 617, 623, 631, 631, 644, 648, 661, 667], "ζ = 1/2": [78, 78, 83, 83, 86, 86, 95, 95, 142, 142, 185, 185, 186, 186, 199, 199, 200, 200, 223, 223, 224, 224, 237, 237, 308, 308, 320, 320, 336, 336, 341, 341, 367, 367, 417, 417, 454, 454, 456, 456, 464, 464, 471, 471, 478, 478, 482, 482, 484, 484, 497, 497, 507, 507, 511, 511, 515, 515, 523, 523, 540, 540, 540, 540, 545, 545, 567, 567, 567, 567, 583, 583, 600, 600, 605, 605, 619, 619, 637, 637, 641, 641, 666, 666]}}, "density_of_states": {"bin_width_cm-1": 40, "percent_of_modes": [0, 4, 3, 4, 8, 6, 5, 4, 5, 2, 1, 10, 15, 11, 9, 7, 5]}, "mean_frequency_cm-1": 405, "mean_frequency_by_element_cm-1": {"Cu": 162, "Co": 340, "Cr": 321, "O": 504}, "debye_temperature_of_the_mean_frequency_K": 778, "widest_gap_cm-1": 0, "zero_point_energy_meV_per_atom": 75.4, "vibrational_free_energy_meV_per_atom": {"50 K": 75, "100 K": 74, "200 K": 68, "298 K": 55, "600 K": -19, "1000 K": -171}, "vibrational_entropy_J_per_K_mol_atoms": {"50 K": 0.9, "100 K": 3.3, "200 K": 9.5, "298 K": 15.8, "600 K": 30.3, "1000 K": 42.3}, "isochoric_heat_capacity_J_per_K_mol_atoms": {"50 K": 1.9, "100 K": 5.6, "200 K": 13.1, "298 K": 17.9, "600 K": 22.8, "1000 K": 24.1}, "isochoric_specific_heat_at_298_K_J_per_g_K": 0.526, "mean_on_site_force_constant_N_per_m": {"Cu": 129, "Co": 472, "Cr": 371, "O": 252}, "rms_displacement_along_one_axis_at_298_K_Å": {"Cu": 0.098, "Co": 0.053, "Cr": 0.058, "O": 0.066}, "rms_displacement_along_one_axis_at_0_K_Å": {"Cu": 0.046, "Co": 0.033, "Cr": 0.036, "O": 0.049}, "rms_displacement_by_axis_at_298_K_Å": {"Cu": {"c": 0.14, "perpendicular to c": 0.067}, "Co": {"c": 0.055, "perpendicular to c": 0.052}, "Cr": {"c": 0.059, "perpendicular to c": 0.057}, "O": {"c": 0.068, "perpendicular to c": 0.064}}}, "ground_state": {"method": "r²SCAN+U", "program": "dft", "energy_above_hull_meV_per_atom": 39, "magnetic_order": "ferrimagnetic", "kind_of_order_is_decided_in_this_method": false}, "notes_on_the_results": {"notes": ["With so small a gap the electrons are smeared by 0.15 eV, as a metal's are, which can put some of them across it.", "The band gap in r²SCAN+U is too small for Born charges, so the LO–TO splitting is left out near Γ, and the top of each band of modes may be too low. So may the highest frequency, and any gap between the bands may be too wide or not be real.", "The zone's boundary is listed only where a wave doubles the cell. The softest mode there has 87% of its kinetic energy on Cu, and moves the atoms mostly along c. Cu moves furthest.", "The spectrum has no gap wider than 6 cm⁻¹.", "The remaining notes are on the crystal's structure and ground state.", "One compound that might be among its lowest competing phases, Cu₅Co₁₉O₃₂ (structure by analogy, space group R3m, with 56 atoms in its primitive cell), went uncalculated, so the energy above the hull may be too low.", "The magnetic order is undecided, since the states that were compared may fill their orbitals differently.", "The crystal has moments on Cu, which has no U, and in our tests on such compounds so narrow a gap in r²SCAN+U was typically a seventh of HSE06's."]}, "run_times": {"this_property": ["r²SCAN+U single point, 382 runs (spin-polarised): from 86 s (28 atoms, 192 k-points) to 25 min (56 atoms, 96 k-points) on 16 vCPUs, summing to 59 h.", "phonopy, phonon spectrum and thermal properties from given force constants (28 atoms): 3 s on 4 vCPUs (AMD EPYC).", "phonopy, phonon density of states from given force constants (28 atoms): 3 s on 4 vCPUs (AMD EPYC).", "phonopy, phonon dispersion from given force constants (28 atoms): 2 s on 4 vCPUs (AMD EPYC).", "Together these used 938 vCPU-hours."]}}